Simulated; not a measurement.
{"step": "SiH3CH2CHCH2* → SiH2CH2CHCH2* + H*", "face": "CoSi₂(111)", "about": "Part of a network of reactions for the thermal atomic layer deposition of CoSi2 on itself. The slab was cut from the crystal at rev-vdW-DF2's lattice (a = 5.349 Å), and is 10.7 Å thick, with its lowest 50% of atoms held and Si outermost. In rev-vdW-DF2 it had the lowest surface energy of 18 endings of 9 low-index faces that aren't polar, each in its smallest cell, at chemical potentials midway between those of the film's equilibria with its two neighbouring solids. In rev-vdW-DF2's tests of this slab with Cl, CO and an adatom, a finer k-mesh than the energies' moved an energy of adsorption by up to 0.02 eV (1.6%), a wider cell (where the site was the same) by 0.01 eV (1.2%), and more held layers by 0.09 eV (7.5%), where the percentages are of those energies' mean size.", "method": "Plane-wave PAW DFT in our DFT code. rev-vdW-DF2 made the structures and vibrations, from starts that learned potentials proposed, and r²SCAN+rVV10, optB88-vdW and RPBE are single points on those structures. optB88-vdW is close kin to rev-vdW-DF2, so their agreement shows little, and RPBE has no dispersion, so it binds large fragments too weakly. A star marks what is adsorbed. Each fragment is alone in its cell on a clean face, where a film that grows is crowded and rough. Energies are electronic, with no zero-point energy unless they say so. The slab is Co36Si72, with its lowest 54 atoms held, in a cell of 1.12 nm² by 27.5 Å, with a dipole correction. Its k-mesh is 2×2 shifted for structures and 3×3 shifted for energies, which are extrapolated from a Gaussian smearing of 0.2 eV. Each energy had a search for lower electronic states. rev-vdW-DF2's also tested for a magnet, and the other methods have spin only where it found one. Wavenumbers are with the slab held still, so by the reduced mass the stretch of a bond to one of its atoms is too low, by up to about half where that atom is much the lighter. Reactants and products are each at their lowest found, and apart, from runs that aren't among those timed here. For a metal complex that any cycle doses, a whole silane, H2, O2, O3 and N2O, that is only among the forms in which it lands from the gas. Free molecules and solids were relaxed in rev-vdW-DF2 too, in cells and meshes of their own, and each method has one cutoff for them and the slab. Atoms count as bonded within 1.22 times the sum of their covalent radii plus 0.1 Å, and hollows of different stacking aren't told apart.", "search": "The learned potential PET-MAD began 18 scans and 40 guesses with the bonds half made, and refined the lowest, which it also tried at 24 other places. Another learned potential climbed from 32 copies of the lowest tops. DFT tried 3 of the lowest paths, and a lower one may exist. Moves between sites and conformers are taken to be faster than the step. One calculator jumped between all these structures, which is the likely cause of any warning on its trajectory's energy.", "known_errors": ["Against 15 barriers of small molecules on Ru, Rh, Ir and NiAl, derived from measurements (three are those of functionals that match molecular beams, one of them RPBE), the mean absolute error was 0.41 eV (46% of the mean size) in rev-vdW-DF2, 0.50 (55%) in r²SCAN+rVV10, 0.35 (39%) in optB88-vdW and 0.16 (18%) in RPBE. On average rev-vdW-DF2 put the 7 from the gas 0.56 eV (77%) too low, the 5 splittings on the surface 0.29 eV (31%) too low and the 3 recombinations 0.28 eV (22%) too high. In rev-vdW-DF2, 29 differences between them of over 0.2 eV (0.87 on average) were 58% off, and 86% had the right sign. So rev-vdW-DF2 missed our pass mark (0.2 eV and 25%, with differences under 50% off and 85% right in sign). RPBE met it. Trends between faces are barely tested. No measured case had a halogen, a precursor or a large ligand, or was on Mo or a silicide.", "A random 162 steps were searched again on PET-MAD alone, about three times as hard and from another seed. In rev-vdW-DF2 its top was over 0.1 eV lower (about 14% of a typical barrier) in 24, and that much higher in 11. Only 10 of the lower ones were converged saddles that lead to the products, and those were at most 0.5 eV lower.", "As a test of the program alone, VASP made r²SCAN+rVV10 single points on the same structures for 1099 steps of smaller fragments without spin. Its barriers differed from our DFT code's by a mean 0.004 eV (0.6% of their mean size), and by at most 0.03."], "outcome": "The top is a saddle that was converged on DFT's forces, with a negative curvature along its mode. DFT relaxations from its two sides gave the structures before and after it. Those could stop at 0.05 eV/Å, so either may be a shelf and no true minimum.", "top_above_the_reactants_eV": {"rev-vdW-DF2": 0.52, "r²SCAN+rVV10": 0.47, "optB88-vdW": 0.56, "RPBE": 0.77, "range": "0.30 eV, 52% of their mean size (0.09 eV without RPBE)"}, "top_above_the_free_molecule_eV": {"rev-vdW-DF2": -0.18, "r²SCAN+rVV10": -0.52, "optB88-vdW": -0.04, "RPBE": 1.01, "range": "1.53 eV, 350% of their mean size (0.48 eV without RPBE)", "signs": "differ, but only by RPBE's"}, "reaction_energy_eV": {"rev-vdW-DF2": -1.02, "r²SCAN+rVV10": -1.31, "optB88-vdW": -0.85, "RPBE": -0.75, "range": "0.56 eV, 57% of their mean size (0.46 eV without RPBE)", "signs": "agree"}, "rates": {"about": "By transition-state theory, at kT/h over the highest in free energy of the top and the two sides, with no tunnelling, diffusion or count of equivalent paths. Where two fragments meet, a constant is per site, and is to be multiplied by both coverages. The adsorbate's atoms vibrate harmonically on a rigid slab, with imaginary modes and those under 50 cm⁻¹ raised to that, which understates the entropy of what is loosely bound.", "°C": [200, 300, 400], "forward": {"rev-vdW-DF2_zero_point_change_to_the_top_eV": -0.08, "rev-vdW-DF2_prefactor_over_the_top_at_300_°C_per_s": "6.6e+11", "log10_rate_constant_per_s": {"rev-vdW-DF2": [7.1, 7.9, 8.5], "r²SCAN+rVV10": [7.7, 8.4, 8.9], "optB88-vdW": [6.7, 7.6, 8.2], "RPBE": [4.4, 5.7, 6.6], "range": [3.3, 2.7, 2.3], "range_without_RPBE": [1.0, 0.8, 0.7]}}, "backward": {"rev-vdW-DF2_zero_point_change_to_the_top_eV": -0.04, "rev-vdW-DF2_prefactor_over_the_top_at_300_°C_per_s": "1.4e+13", "log10_rate_constant_per_s": {"rev-vdW-DF2": [-2.9, -0.1, 1.9], "r²SCAN+rVV10": [-5.4, -2.1, 0.2], "optB88-vdW": [-1.5, 1.1, 2.9], "RPBE": [-2.8, 0.0, 2.0], "range": [3.9, 3.2, 2.7], "range_without_RPBE": [3.9, 3.2, 2.7]}}, "from_the_gas": {"about": "Of an ideal gas that is trapped at every collision, and then either leaves or takes this step, on 15 sites a nm².", "collisions_per_site_and_s_at_10_Pa": [9500.0, 8600.0, 8000.0], "log10_chance_per_collision": {"rev-vdW-DF2": [-3.9, -4.3, -4.5], "r²SCAN+rVV10": [-0.5, -1.3, -1.9], "optB88-vdW": [-5.5, -5.5, -5.6], "RPBE": [-16.6, -14.8, -13.4], "range": [16.1, 13.5, 11.5], "range_without_RPBE": [5.0, 4.2, 3.7]}}}, "in_rev-vdW-DF2": {"apart": {"SiH3CH2CHCH2*": "C to 1 Co and 1 Si (×2)", "SiH2CH2CHCH2*": "C to 1 Co and 1 Si (×2); Si to 1 Co and 2 Si", "H*": "H to 1 Co and 1 Si"}, "along_the_path": {"before": {"eV_against_the_top_on_the_structures_mesh": -0.32, "parting_Si9–H11_Å": 1.5, "bonded": "C to 1 Si; C to 1 Co"}, "top": {"eV_against_the_top_on_the_structures_mesh": 0.0, "parting_Si9–H11_Å": 1.72, "bonded": "C to 1 Si; C to 1 Co; Si to 1 Si; H to 1 Si"}, "after": {"eV_against_the_top_on_the_structures_mesh": -0.79, "parting_Si9–H11_Å": 2.83, "bonded": "C to 1 Si; C to 1 Co and 1 Si; Si to 1 Si; H to 1 Co"}}, "at_the_top": {"bonds_to_the_slab_Å": {"C1–Si(s)": [1.91], "C4–Co(s)": [2.16], "Si9–Si(s)": [2.64], "H11–Si(s)": [1.72]}, "own_bonds_Å": {"C1–C4": 1.53, "C4–C6": 1.54, "C6–Si9": 1.88, "Si9–H10": 1.5, "Si9–H11": 1.72, "Si9–H12": 1.49}, "bader_charge_e": -0.92, "bader_charges_e": {"C1": -0.61, "C4": -0.17, "C6": -0.69, "Si9": 2.43}, "work_function_eV": {"clean": 5.15, "with_it": 4.41}, "d_band_centre_of_the_bonded_atoms_when_clean_eV": -1.26, "largest_move_of_a_slab_atom_Å": 0.18, "wavenumbers_cm-1": "427i 69 99 118 177 231 341 361 409 495 556 589 645 664 706 746 788 857 911 1001 1010 1060 1083 1133 1195 1267 1284 1376 1385 2121 2184 2845 2857 2920 2938 2975", "structure_Å": "C1 0.00 0.00 1.83; H2 -0.53 0.94 2.05; H3 -0.24 -0.73 2.62; C4 1.50 0.21 1.60; H5 1.98 -0.77 1.79; C6 2.17 1.24 2.53; H7 3.23 1.38 2.27; H8 2.13 0.87 3.58; Si9 1.38 2.95 2.53; H10 0.11 2.98 3.32; H11 0.50 3.46 1.14; H12 2.26 4.07 2.95; Si(s) -0.47 -0.48 0.05; Co(s) 1.57 0.65 -0.51; Si(s) 1.53 2.85 -0.10"}}, "notes": ["SiH3CH2CHCH2* is taken as it lands from the gas, with no full bond from its Si to the slab. A form with one may be much lower, and may be the one in which it lands on another face.", "In RPBE the reactant lies above the free molecule at this structure, so that method's rates here mean little."], "run_times": ["a search for a fragment's poses with the learned potential PET-MAD (120 atoms): 910 s on 16 vCPUs (AMD EPYC).", "a search for a step's saddles with the learned potential PET-MAD (120 atoms): 3,220 s on 16 vCPUs (AMD EPYC).", "rev-vdW-DF2 search for a saddle and its ends in our DFT code, with the learned potential PET-MAD choosing the steps, 2 runs (120 atoms): 572 to 1,203 s each on 16 vCPUs (AMD EPYC).", "rev-vdW-DF2 relaxation of a slab in our DFT code (108 atoms): 32 s on 16 vCPUs (AMD EPYC).", "rev-vdW-DF2 single point on a slab in our DFT code, with a search for lower electronic states, 3 runs (108 to 120 atoms): 19 to 411 s each on 16 vCPUs (AMD EPYC).", "r²SCAN+rVV10 single point on a slab in our DFT code, with a search for lower electronic states, 2 runs (108 to 120 atoms): 115 to 269 s each on 16 vCPUs (AMD EPYC).", "optB88-vdW single point on a slab in our DFT code, with a search for lower electronic states, 2 runs (108 to 120 atoms): 45 to 91 s each on 16 vCPUs (AMD EPYC).", "RPBE single point on a slab in our DFT code, with a search for lower electronic states, 2 runs (108 to 120 atoms): 34 to 66 s each on 16 vCPUs (AMD EPYC).", "searches for saddles and their ends with a learned potential, and not DFT (120 atoms): 22 s on one shared H100.", "rev-vdW-DF2 force constants of an adsorbate by finite differences in our DFT code, 2 runs (120 atoms): 669 to 907 s each on 16 vCPUs (AMD EPYC)."]}